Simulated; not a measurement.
{"film": "amorphous In–Zn oxide (In:Zn = 2:1)", "defect": "one added H", "method": "Plane-wave PAW DFT in VASP 6.6.1, with the potentials In_d, Ga_d_GW, Zn, O and H, at 450 eV, in a periodic amorphous cell of about 72 metal atoms, made self-consistent at the one k-point (¼, ¼, ¼). Each run begins with a rough one in PBEsol, which in a charged cell gives a BRMIX warning, as it starts from neutral atoms. Every run is a single point at a structure that r²SCAN relaxed in our DFT code, in a cell that a learned potential had quenched. A defect's structure is a minimum from a search about one site. It needn't be the lowest there, nor its charge the stable one. The cell has one defect for about 100 O, and a uniform background cancels any charge. Its O are matched to the perfect film's by the least movement, which also names any vacant site, and a distance from the defect is from the nearest of that site and its H. The O K edge is the absorption of X-rays by one O's 1s electron, in the dipole approximation, as the mean of three polarisations. The cell is made self-consistent, without spin, with a whole 1s electron or half of one taken from that O and from the cell, in the meta-GGA r²SCAN or LAK. With that density held, the empty levels are found at four special k-points. A line's energy is its level, plus the cost in total energy of the whole hole in the same functional, plus one constant for each method, which puts crystalline ZnO's highest peak at 537.6 eV, the median of seven published spectra, which span 1.1 eV. Lines are Gaussians, 1 eV wide at half height, and there are no vibrations or excitations of a second electron. Everything is for 528 to 548 eV. The edge is where the cross-section first reaches 0.25 Mb, the mean energy is weighted by it, and a peak is a maximum that stands out by 3% of the highest. An initial-state shift is the depth of r²SCAN's 1s level with no hole, less the mean in the perfect cell. For that, the levels of the half of the atoms that lie furthest from the defect are aligned with the perfect cell's. The O is the hydroxyl's, or at a vacancy the one within 4 Å whose level the vacancy changes most, up or down. It's compared with the O at the same site of the perfect film. A film's spectrum would be the mean over all its O. The initial-state shifts aren't corrected for the charged defect's periodic images or background. In, Ga and Zn count as bonded to O within 2.65, 2.35 and 2.5 Å, and to H within 2.45, 2.2 and 2.25, and H to O within 1.3.", "film's_making": "The film is modelled by 8 cubic, periodic and stoichiometric cells of 168 atoms, with no surface and no hydrogen of their own. A learned potential cooled each from a melt, at 30 K/ps from 1,900 to 700 K, at no pressure. Most compositions were cooled more slowly, but those like this one then tend to crystallise. r²SCAN relaxed the cells to zero pressure, though a cube keeps a shear stress of about 1 GPa, and aged them: it put a vacancy (neutral, and +2) or a proton at each O, or a hydride beside each metal atom, relaxed, undid that and relaxed again, and kept any form that was over 0.04 eV lower with no O–O or metal–metal bond. A wider search can still find lower ones. A sputtered or ALD film isn't made so, and its structure may differ.", "known_errors": "At three sites in r²SCAN with a whole hole, a 3×3×3 mesh in place of the four k-points changed the cross-section by 1% on average, and moved the edge and peaks by at most 0.1 eV, though a faint peak can come or go. No larger cell was tried, and no second code has repeated a spectrum.", "lab_check": "Six measured peaks of crystalline β-Ga₂O₃, In₂O₃ and Mg(OH)₂ were compared with our nearest ones. On the scale that we had fixed beforehand, from the highest peaks of ZnO and MgO, r²SCAN's with a whole hole were 1.0 eV off on average, or 30% of the peaks' spacing, which misses our bar of 15%. That matched different peaks of MgO, so after seeing the spectra we set the scale here on ZnO alone. On it the miss is 0.5 eV (15%) with a whole hole in either functional, which is no fresh test. Half a hole does as well on the oxides, but gives no separate first peak in the hydroxide. The heights weren't checked, and we found no measured spectrum of a film like these or of a defect.", "series": "O K edges: added H atoms in amorphous In–Zn oxide (In:Zn = 2:1)", "cell": {"name": "cell 7, site 78", "atoms_with_no_defect": "In48 Zn24 O96", "side_Å": 13.01, "film's_density_g/cm³": 6.48}, "charge": "+1", "hydrogen_is": "a hydroxyl", "atoms_within_4_Å_of_the_defect_or_described_below,_by_their_numbers_in_this_cell,_xyz_in_Å": "H 168: 0.00 0.00 0.00; O 99: -0.56 0.44 -0.67; O 95: 1.25 -0.77 1.31; Zn 65: 0.96 -2.22 -0.05; In 31: -1.13 2.07 0.76; In 37: -1.38 -1.42 -1.74; In 7: 0.87 0.49 -2.46; O 110: 0.75 -1.74 -1.90; O 158: -1.70 0.58 2.07; Zn 60: 2.57 0.77 0.89; O 136: 1.20 2.16 1.39; O 159: -1.07 -2.67 0.08; O 78: 2.38 1.24 -1.15; Zn 57: 0.04 -0.02 2.93; O 84: -0.71 -0.41 -3.61; O 77: -0.55 3.75 -0.35; O 105: -0.53 -1.80 3.50; In 21: -1.77 -2.87 2.14; In 39: 1.79 -2.33 2.71", "O": "atom 99", "is": "a hydroxyl's O", "neighbours_(and_how_many_O_each_metal_has)": "In at 2.25 Å (6 O), In at 2.29 Å (6 O), In at 2.30 Å (6 O); H at 0.983 Å", "from_the_defect_Å": 0.98, "in_the_perfect_film": "In at 2.09 Å (6 O), In at 2.12 Å (6 O), In at 2.12 Å (6 O)", "moved_from_there_Å": 0.2, "initial-state_shift_in_r²SCAN_eV": 1.07, "of_which_the_change_from_the_perfect_film_eV": 1.8, "absorption_in_the_perfect_film": {"cross-section_in_Mb_at_every_0.5_eV_from_528_eV": {"r²SCAN, whole hole": "0.00 0.00 0.00 0.01 0.03 0.07 0.16 0.29 0.53 0.89 1.15 1.02 0.67 0.45 0.46 0.53 0.60 0.69 0.76 0.78 0.80 0.81 0.79 0.67 0.53 0.43 0.36 0.33 0.29 0.25 0.24 0.24 0.27 0.30 0.31 0.32 0.34 0.37 0.38 0.39 0.39", "r²SCAN, half a hole": "0.00 0.00 0.01 0.03 0.07 0.12 0.18 0.30 0.48 0.83 1.21 1.12 0.74 0.59 0.59 0.60 0.68 0.77 0.82 0.88 0.98 1.07 1.04 0.89 0.71 0.56 0.50 0.43 0.35 0.31 0.28 0.30 0.33 0.33 0.34 0.37 0.40 0.41 0.41 0.41 0.40", "LAK, whole hole": "0.00 0.00 0.00 0.01 0.03 0.07 0.16 0.29 0.54 0.88 1.11 1.00 0.67 0.46 0.46 0.53 0.60 0.68 0.74 0.75 0.76 0.77 0.75 0.65 0.52 0.42 0.35 0.32 0.29 0.25 0.23 0.24 0.26 0.30 0.31 0.32 0.34 0.37 0.37 0.38 0.38"}, "peaks_in_eV_(and_Mb)": {"r²SCAN, whole hole": "533.1 (1.15), 538.6 (0.81)", "r²SCAN, half a hole": "533.1 (1.24), 538.6 (1.08)", "LAK, whole hole": "533.1 (1.12), 538.7 (0.77)"}, "edge_eV": {"r²SCAN, whole hole": 531.39, "r²SCAN, half a hole": 531.33, "LAK, whole hole": 531.37}, "mean_energy_eV": {"r²SCAN, whole hole": 538.12, "r²SCAN, half a hole": 538.23, "LAK, whole hole": 538.09}}, "absorption_with_the_defect": {"cross-section_in_Mb_at_every_0.5_eV_from_528_eV": {"r²SCAN, whole hole": "0.00 0.00 0.00 0.00 0.00 0.00 0.00 0.00 0.01 0.04 0.11 0.23 0.45 0.85 1.28 1.36 1.09 0.98 1.09 1.16 1.07 0.87 0.75 0.72 0.74 0.74 0.64 0.52 0.43 0.35 0.30 0.30 0.34 0.36 0.35 0.32 0.29 0.30 0.30 0.31 0.31", "r²SCAN, half a hole": "0.00 0.00 0.00 0.00 0.00 0.00 0.00 0.01 0.03 0.07 0.13 0.22 0.40 0.72 1.10 1.11 0.79 0.62 0.77 1.06 1.25 1.24 1.16 1.11 1.14 1.10 0.95 0.75 0.57 0.44 0.40 0.42 0.44 0.45 0.42 0.38 0.37 0.36 0.36 0.37 0.37", "LAK, whole hole": "0.00 0.00 0.00 0.00 0.00 0.00 0.00 0.00 0.01 0.03 0.09 0.20 0.39 0.76 1.23 1.45 1.24 1.05 1.10 1.13 1.03 0.84 0.71 0.68 0.69 0.71 0.65 0.54 0.45 0.38 0.31 0.29 0.31 0.34 0.34 0.32 0.30 0.30 0.31 0.30 0.30"}, "peaks_in_eV_(and_Mb)": {"r²SCAN, whole hole": "535.3 (1.39), 537.5 (1.16), 544.6 (0.36)", "r²SCAN, half a hole": "535.2 (1.17), 538.2 (1.26), 544.5 (0.45)", "LAK, whole hole": "535.5 (1.45), 537.3 (1.13), 544.7 (0.34)"}, "edge_eV": {"r²SCAN, whole hole": 533.55, "r²SCAN, half a hole": 533.62, "LAK, whole hole": 533.65}, "mean_energy_eV": {"r²SCAN, whole hole": 538.95, "r²SCAN, half a hole": 539.55, "LAK, whole hole": 538.96}}, "change_from_the_perfect_film_eV": {"edge": {"r²SCAN, whole hole": 2.16, "r²SCAN, half a hole": 2.29, "LAK, whole hole": 2.29}, "mean energy": {"r²SCAN, whole hole": 0.83, "r²SCAN, half a hole": 1.33, "LAK, whole hole": 0.87}}, "run_times": ["r²SCAN ground state, with core levels and field gradients, in VASP, 2 runs (168 to 169 atoms): 639 to 693 s each on 16 vCPUs (AMD EPYC, Intel Xeon).", "r²SCAN single point with a core hole, and its absorption at that density, in VASP, 2 runs (168 to 169 atoms): 1,849 to 2,714 s each on 16 vCPUs (Intel Xeon).", "r²SCAN single point with half a core hole, and its absorption at that density, in VASP, 2 runs (168 to 169 atoms): 2,828 to 3,204 s each on 16 vCPUs (AMD EPYC).", "LAK single point with a core hole, and its absorption at that density, in VASP, 2 runs (168 to 169 atoms): 1,419 to 1,793 s each on 16 vCPUs (Intel Xeon).", "LAK ground state, with core levels and field gradients, in VASP, 2 runs (168 to 169 atoms): 770 to 1,152 s each on 16 vCPUs (AMD EPYC, Intel Xeon)."]}